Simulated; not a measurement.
{"formula": "Hf7TiO16", "space_group": "P-1", "property": "infrared spectrum", "method": {"name": "r²SCAN, from the harmonic vibrations at Γ and the Born charges", "program": "dft", "known_error": "In our tests of r²SCAN on 200 measured infrared and Raman lines of 41 crystals, half of the frequencies were within 1.6% and nine in ten within 7%, soft ones worst, but no intensity was compared with a measurement."}, "notes": ["By symmetry, the optical modes are 72Ag, seen in Raman spectra alone; and 69Au, seen in infrared spectra alone.", "The lines are at their harmonic, transverse frequencies. Stability away from Γ wasn't calculated. Intensities are areas, averaged over directions and for a mole of the formula as it's written. A relative one has the largest as 100, and is null where symmetry forbids the line. Only the main shares of the kinetic energy are given.", "The values leave out spin–orbit coupling.", "The remaining notes are on the crystal's structure and ground state.", "In a wide-gap oxide of Ti, V, Nb, Ta, Mo or W, the gap in r²SCAN is typically 0 to 15% below the measured edge of absorption, by our tests."], "structure": {"cell": {"a": 8.411, "b": 8.476, "c": 9.424, "alpha": 111.07, "beta": 107.69, "gamma": 104.98}, "sites": [["Hf", "2i", 0.1209, 0.3688, 0.0363], ["Hf", "2i", 0.124, 0.8671, 0.5358], ["Hf", "2i", 0.1643, 0.1606, 0.2839], ["Hf", "2i", 0.3313, 0.8396, 0.2135], ["Hf", "2i", 0.3337, 0.3446, 0.7198], ["Hf", "2i", 0.3742, 0.1289, 0.9658], ["Hf", "2i", 0.3745, 0.6322, 0.4668], ["Ti", "2i", 0.1717, 0.6536, 0.778], ["O", "2i", 0.0878, 0.8821, 0.1413], ["O", "2i", 0.0891, 0.3914, 0.6436], ["O", "2i", 0.0993, 0.3963, 0.266], ["O", "2i", 0.1119, 0.9006, 0.7664], ["O", "2i", 0.1325, 0.0999, 0.4898], ["O", "2i", 0.1333, 0.595, 0.9847], ["O", "2i", 0.2387, 0.6975, 0.6185], ["O", "2i", 0.244, 0.2041, 0.1148], ["O", "2i", 0.2573, 0.7997, 0.391], ["O", "2i", 0.2608, 0.303, 0.8926], ["O", "2i", 0.3617, 0.8979, 0.0081], ["O", "2i", 0.3671, 0.4058, 0.5154], ["O", "2i", 0.3897, 0.1007, 0.7346], ["O", "2i", 0.3894, 0.6017, 0.2362], ["O", "2i", 0.4049, 0.6212, 0.8593], ["O", "2i", 0.4131, 0.1202, 0.3599]], "relaxed_in": "r²SCAN", "starting_structure": "an ordered model of a disordered alloy, made by putting other elements into a structure from the Materials Project or the Crystallography Open Database and relaxing it with the learned potential PET-OMat"}, "values": {"infrared_active_lines": 69, "strongest_line_cm-1": 302, "its_intensity_km_per_mol": 3571, "total_intensity_km_per_mol": 26748, "highest_polar_longitudinal_frequency_cm-1": 809, "lines": [{"frequency_cm-1": 84, "symmetry": "Au", "relative_intensity": 0, "raman_active": false, "kinetic_energy": "Hf 88%"}, {"frequency_cm-1": 93, "symmetry": "Ag", "relative_intensity": null, "raman_active": true, "kinetic_energy": "Hf 94%"}, {"frequency_cm-1": 99, "symmetry": "Ag", "relative_intensity": null, "raman_active": true, "kinetic_energy": "Hf 77%, O 21%"}, {"frequency_cm-1": 104, "symmetry": "Au", "relative_intensity": 0, "raman_active": false, "kinetic_energy": "Hf 88%"}, {"frequency_cm-1": 104, "symmetry": "Ag", "relative_intensity": null, "raman_active": true, "kinetic_energy": "Hf 82%, O 16%"}, {"frequency_cm-1": 105, "symmetry": "Au", "relative_intensity": 0, "raman_active": false, "kinetic_energy": "Hf 92%"}, {"frequency_cm-1": 106, "symmetry": "Ag", "relative_intensity": null, "raman_active": true, "kinetic_energy": "Hf 76%, O 17%"}, {"frequency_cm-1": 108, "symmetry": "Ag", "relative_intensity": null, "raman_active": true, "kinetic_energy": "Hf 71%, O 26%"}, {"frequency_cm-1": 112, "symmetry": "Ag", "relative_intensity": null, "raman_active": true, "kinetic_energy": "Hf 90%"}, {"frequency_cm-1": 118, "symmetry": "Au", "relative_intensity": 0, "raman_active": false, "kinetic_energy": "Hf 93%"}, {"frequency_cm-1": 119, "symmetry": "Ag", "relative_intensity": null, "raman_active": true, "kinetic_energy": "Hf 84%"}, {"frequency_cm-1": 124, "symmetry": "Au", "relative_intensity": 0, "raman_active": false, "kinetic_energy": "Hf 90%"}, {"frequency_cm-1": 125, "symmetry": "Ag", "relative_intensity": null, "raman_active": true, "kinetic_energy": "Hf 90%"}, {"frequency_cm-1": 128, "symmetry": "Au", "relative_intensity": 0, "raman_active": false, "kinetic_energy": "Hf 94%"}, {"frequency_cm-1": 130, "symmetry": "Au", "relative_intensity": 1, "raman_active": false, "kinetic_energy": "Hf 95%"}, {"frequency_cm-1": 130, "symmetry": "Ag", "relative_intensity": null, "raman_active": true, "kinetic_energy": "Hf 97%"}, {"frequency_cm-1": 133, "symmetry": "Ag", "relative_intensity": null, "raman_active": true, "kinetic_energy": "Hf 78%, O 18%"}, {"frequency_cm-1": 133, "symmetry": "Au", "relative_intensity": 1, "raman_active": false, "kinetic_energy": "Hf 89%"}, {"frequency_cm-1": 135, "symmetry": "Ag", "relative_intensity": null, "raman_active": true, "kinetic_energy": "Hf 91%"}, {"frequency_cm-1": 138, "symmetry": "Ag", "relative_intensity": null, "raman_active": true, "kinetic_energy": "Hf 77%"}, {"frequency_cm-1": 149, "symmetry": "Ag", "relative_intensity": null, "raman_active": true, "kinetic_energy": "Hf 82%"}, {"frequency_cm-1": 150, "symmetry": "Au", "relative_intensity": 0, "raman_active": false, "kinetic_energy": "Hf 82%"}, {"frequency_cm-1": 154, "symmetry": "Ag", "relative_intensity": null, "raman_active": true, "kinetic_energy": "Hf 78%"}, {"frequency_cm-1": 168, "symmetry": "Au", "relative_intensity": 1, "raman_active": false, "kinetic_energy": "Hf 77%, O 21%"}, {"frequency_cm-1": 169, "symmetry": "Ag", "relative_intensity": null, "raman_active": true, "kinetic_energy": "Hf 95%"}, {"frequency_cm-1": 171, "symmetry": "Au", "relative_intensity": 1, "raman_active": false, "kinetic_energy": "Hf 89%"}, {"frequency_cm-1": 174, "symmetry": "Ag", "relative_intensity": null, "raman_active": true, "kinetic_energy": "Hf 85%"}, {"frequency_cm-1": 176, "symmetry": "Au", "relative_intensity": 1, "raman_active": false, "kinetic_energy": "Hf 87%"}, {"frequency_cm-1": 179, "symmetry": "Au", "relative_intensity": 3, "raman_active": false, "kinetic_energy": "Hf 91%"}, {"frequency_cm-1": 179, "symmetry": "Ag", "relative_intensity": null, "raman_active": true, "kinetic_energy": "Hf 78%, O 21%"}, {"frequency_cm-1": 192, "symmetry": "Au", "relative_intensity": 0, "raman_active": false, "kinetic_energy": "Hf 84%"}, {"frequency_cm-1": 193, "symmetry": "Ag", "relative_intensity": null, "raman_active": true, "kinetic_energy": "Hf 73%, O 24%"}, {"frequency_cm-1": 194, "symmetry": "Ag", "relative_intensity": null, "raman_active": true, "kinetic_energy": "Hf 74%, O 25%"}, {"frequency_cm-1": 196, "symmetry": "Au", "relative_intensity": 2, "raman_active": false, "kinetic_energy": "Hf 84%"}, {"frequency_cm-1": 203, "symmetry": "Ag", "relative_intensity": null, "raman_active": true, "kinetic_energy": "Hf 59%, O 40%"}, {"frequency_cm-1": 204, "symmetry": "Au", "relative_intensity": 1, "raman_active": false, "kinetic_energy": "Hf 66%, O 34%"}, {"frequency_cm-1": 206, "symmetry": "Au", "relative_intensity": 1, "raman_active": false, "kinetic_energy": "Hf 71%, O 29%"}, {"frequency_cm-1": 210, "symmetry": "Ag", "relative_intensity": null, "raman_active": true, "kinetic_energy": "Hf 57%, O 37%"}, {"frequency_cm-1": 210, "symmetry": "Au", "relative_intensity": 21, "raman_active": false, "kinetic_energy": "O 59%, Hf 38%"}, {"frequency_cm-1": 221, "symmetry": "Au", "relative_intensity": 0, "raman_active": false, "kinetic_energy": "O 52%, Hf 47%"}, {"frequency_cm-1": 223, "symmetry": "Ag", "relative_intensity": null, "raman_active": true, "kinetic_energy": "Hf 49%, O 46%"}, {"frequency_cm-1": 225, "symmetry": "Au", "relative_intensity": 6, "raman_active": false, "kinetic_energy": "Hf 61%, O 28%"}, {"frequency_cm-1": 228, "symmetry": "Au", "relative_intensity": 6, "raman_active": false, "kinetic_energy": "O 49%, Hf 44%"}, {"frequency_cm-1": 231, "symmetry": "Ag", "relative_intensity": null, "raman_active": true, "kinetic_energy": "Hf 73%, O 19%"}, {"frequency_cm-1": 238, "symmetry": "Ag", "relative_intensity": null, "raman_active": true, "kinetic_energy": "Hf 51%, O 47%"}, {"frequency_cm-1": 245, "symmetry": "Au", "relative_intensity": 16, "raman_active": false, "kinetic_energy": "O 85%"}, {"frequency_cm-1": 252, "symmetry": "Ag", "relative_intensity": null, "raman_active": true, "kinetic_energy": "O 69%, Hf 23%"}, {"frequency_cm-1": 254, "symmetry": "Au", "relative_intensity": 1, "raman_active": false, "kinetic_energy": "O 89%"}, {"frequency_cm-1": 256, "symmetry": "Au", "relative_intensity": 20, "raman_active": false, "kinetic_energy": "O 86%"}, {"frequency_cm-1": 264, "symmetry": "Ag", "relative_intensity": null, "raman_active": true, "kinetic_energy": "O 51%, Hf 41%"}, {"frequency_cm-1": 272, "symmetry": "Au", "relative_intensity": 18, "raman_active": false, "kinetic_energy": "O 59%, Ti 25%, Hf 15%"}, {"frequency_cm-1": 275, "symmetry": "Ag", "relative_intensity": null, "raman_active": true, "kinetic_energy": "O 57%, Hf 25%, Ti 18%"}, {"frequency_cm-1": 285, "symmetry": "Au", "relative_intensity": 2, "raman_active": false, "kinetic_energy": "Ti 46%, O 36%, Hf 18%"}, {"frequency_cm-1": 285, "symmetry": "Ag", "relative_intensity": null, "raman_active": true, "kinetic_energy": "O 63%, Ti 23%"}, {"frequency_cm-1": 288, "symmetry": "Au", "relative_intensity": 14, "raman_active": false, "kinetic_energy": "O 80%"}, {"frequency_cm-1": 293, "symmetry": "Ag", "relative_intensity": null, "raman_active": true, "kinetic_energy": "O 56%, Ti 28%, Hf 16%"}, {"frequency_cm-1": 295, "symmetry": "Au", "relative_intensity": 43, "raman_active": false, "kinetic_energy": "O 82%"}, {"frequency_cm-1": 299, "symmetry": "Ag", "relative_intensity": null, "raman_active": true, "kinetic_energy": "O 83%"}, {"frequency_cm-1": 302, "symmetry": "Au", "relative_intensity": 100, "raman_active": false, "kinetic_energy": "O 64%, Hf 18%, Ti 17%"}, {"frequency_cm-1": 307, "symmetry": "Ag", "relative_intensity": null, "raman_active": true, "kinetic_energy": "O 84%"}, {"frequency_cm-1": 309, "symmetry": "Au", "relative_intensity": 26, "raman_active": false, "kinetic_energy": "O 75%, Ti 17%"}, {"frequency_cm-1": 317, "symmetry": "Ag", "relative_intensity": null, "raman_active": true, "kinetic_energy": "O 47%, Ti 32%, Hf 21%"}, {"frequency_cm-1": 323, "symmetry": "Ag", "relative_intensity": null, "raman_active": true, "kinetic_energy": "O 89%"}, {"frequency_cm-1": 326, "symmetry": "Au", "relative_intensity": 22, "raman_active": false, "kinetic_energy": "O 85%"}, {"frequency_cm-1": 332, "symmetry": "Ag", "relative_intensity": null, "raman_active": true, "kinetic_energy": "O 86%"}, {"frequency_cm-1": 338, "symmetry": "Au", "relative_intensity": 24, "raman_active": false, "kinetic_energy": "O 82%"}, {"frequency_cm-1": 344, "symmetry": "Au", "relative_intensity": 77, "raman_active": false, "kinetic_energy": "O 82%"}, {"frequency_cm-1": 345, "symmetry": "Ag", "relative_intensity": null, "raman_active": true, "kinetic_energy": "O 90%"}, {"frequency_cm-1": 349, "symmetry": "Au", "relative_intensity": 32, "raman_active": false, "kinetic_energy": "O 92%"}, {"frequency_cm-1": 355, "symmetry": "Ag", "relative_intensity": null, "raman_active": true, "kinetic_energy": "O 90%"}, {"frequency_cm-1": 358, "symmetry": "Au", "relative_intensity": 8, "raman_active": false, "kinetic_energy": "O 96%"}, {"frequency_cm-1": 367, "symmetry": "Ag", "relative_intensity": null, "raman_active": true, "kinetic_energy": "O 91%"}, {"frequency_cm-1": 369, "symmetry": "Au", "relative_intensity": 3, "raman_active": false, "kinetic_energy": "O 92%"}, {"frequency_cm-1": 372, "symmetry": "Ag", "relative_intensity": null, "raman_active": true, "kinetic_energy": "O 94%"}, {"frequency_cm-1": 378, "symmetry": "Ag", "relative_intensity": null, "raman_active": true, "kinetic_energy": "O 91%"}, {"frequency_cm-1": 379, "symmetry": "Au", "relative_intensity": 21, "raman_active": false, "kinetic_energy": "O 87%"}, {"frequency_cm-1": 390, "symmetry": "Au", "relative_intensity": 0, "raman_active": false, "kinetic_energy": "O 92%"}, {"frequency_cm-1": 394, "symmetry": "Au", "relative_intensity": 18, "raman_active": false, "kinetic_energy": "O 91%"}, {"frequency_cm-1": 397, "symmetry": "Ag", "relative_intensity": null, "raman_active": true, "kinetic_energy": "O 96%"}, {"frequency_cm-1": 398, "symmetry": "Ag", "relative_intensity": null, "raman_active": true, "kinetic_energy": "O 98%"}, {"frequency_cm-1": 406, "symmetry": "Au", "relative_intensity": 61, "raman_active": false, "kinetic_energy": "O 94%"}, {"frequency_cm-1": 408, "symmetry": "Ag", "relative_intensity": null, "raman_active": true, "kinetic_energy": "O 86%"}, {"frequency_cm-1": 412, "symmetry": "Au", "relative_intensity": 8, "raman_active": false, "kinetic_energy": "O 94%"}, {"frequency_cm-1": 413, "symmetry": "Ag", "relative_intensity": null, "raman_active": true, "kinetic_energy": "O 96%"}, {"frequency_cm-1": 419, "symmetry": "Au", "relative_intensity": 3, "raman_active": false, "kinetic_energy": "O 94%"}, {"frequency_cm-1": 442, "symmetry": "Ag", "relative_intensity": null, "raman_active": true, "kinetic_energy": "O 96%"}, {"frequency_cm-1": 449, "symmetry": "Au", "relative_intensity": 11, "raman_active": false, "kinetic_energy": "O 94%"}, {"frequency_cm-1": 451, "symmetry": "Ag", "relative_intensity": null, "raman_active": true, "kinetic_energy": "O 97%"}, {"frequency_cm-1": 456, "symmetry": "Ag", "relative_intensity": null, "raman_active": true, "kinetic_energy": "O 96%"}, {"frequency_cm-1": 458, "symmetry": "Au", "relative_intensity": 8, "raman_active": false, "kinetic_energy": "O 98%"}, {"frequency_cm-1": 461, "symmetry": "Au", "relative_intensity": 6, "raman_active": false, "kinetic_energy": "O 98%"}, {"frequency_cm-1": 463, "symmetry": "Ag", "relative_intensity": null, "raman_active": true, "kinetic_energy": "O 95%"}, {"frequency_cm-1": 467, "symmetry": "Au", "relative_intensity": 3, "raman_active": false, "kinetic_energy": "O 98%"}, {"frequency_cm-1": 468, "symmetry": "Au", "relative_intensity": 2, "raman_active": false, "kinetic_energy": "O 93%"}, {"frequency_cm-1": 474, "symmetry": "Ag", "relative_intensity": null, "raman_active": true, "kinetic_energy": "O 97%"}, {"frequency_cm-1": 488, "symmetry": "Au", "relative_intensity": 1, "raman_active": false, "kinetic_energy": "O 98%"}, {"frequency_cm-1": 489, "symmetry": "Ag", "relative_intensity": null, "raman_active": true, "kinetic_energy": "O 98%"}, {"frequency_cm-1": 495, "symmetry": "Au", "relative_intensity": 8, "raman_active": false, "kinetic_energy": "O 98%"}, {"frequency_cm-1": 496, "symmetry": "Ag", "relative_intensity": null, "raman_active": true, "kinetic_energy": "O 96%"}, {"frequency_cm-1": 498, "symmetry": "Ag", "relative_intensity": null, "raman_active": true, "kinetic_energy": "O 97%"}, {"frequency_cm-1": 499, "symmetry": "Ag", "relative_intensity": null, "raman_active": true, "kinetic_energy": "O 97%"}, {"frequency_cm-1": 500, "symmetry": "Au", "relative_intensity": 9, "raman_active": false, "kinetic_energy": "O 96%"}, {"frequency_cm-1": 506, "symmetry": "Au", "relative_intensity": 36, "raman_active": false, "kinetic_energy": "O 97%"}, {"frequency_cm-1": 509, "symmetry": "Au", "relative_intensity": 22, "raman_active": false, "kinetic_energy": "O 99%"}, {"frequency_cm-1": 515, "symmetry": "Ag", "relative_intensity": null, "raman_active": true, "kinetic_energy": "O 99%"}, {"frequency_cm-1": 523, "symmetry": "Au", "relative_intensity": 0, "raman_active": false, "kinetic_energy": "O 98%"}, {"frequency_cm-1": 528, "symmetry": "Ag", "relative_intensity": null, "raman_active": true, "kinetic_energy": "O 97%"}, {"frequency_cm-1": 528, "symmetry": "Au", "relative_intensity": 9, "raman_active": false, "kinetic_energy": "O 97%"}, {"frequency_cm-1": 534, "symmetry": "Ag", "relative_intensity": null, "raman_active": true, "kinetic_energy": "O 97%"}, {"frequency_cm-1": 550, "symmetry": "Ag", "relative_intensity": null, "raman_active": true, "kinetic_energy": "O 95%"}, {"frequency_cm-1": 550, "symmetry": "Au", "relative_intensity": 2, "raman_active": false, "kinetic_energy": "O 99%"}, {"frequency_cm-1": 555, "symmetry": "Ag", "relative_intensity": null, "raman_active": true, "kinetic_energy": "O 99%"}, {"frequency_cm-1": 559, "symmetry": "Ag", "relative_intensity": null, "raman_active": true, "kinetic_energy": "O 98%"}, {"frequency_cm-1": 559, "symmetry": "Au", "relative_intensity": 0, "raman_active": false, "kinetic_energy": "O 98%"}, {"frequency_cm-1": 565, "symmetry": "Au", "relative_intensity": 3, "raman_active": false, "kinetic_energy": "O 97%"}, {"frequency_cm-1": 567, "symmetry": "Ag", "relative_intensity": null, "raman_active": true, "kinetic_energy": "O 99%"}, {"frequency_cm-1": 571, "symmetry": "Au", "relative_intensity": 0, "raman_active": false, "kinetic_energy": "O 98%"}, {"frequency_cm-1": 575, "symmetry": "Ag", "relative_intensity": null, "raman_active": true, "kinetic_energy": "O 99%"}, {"frequency_cm-1": 577, "symmetry": "Ag", "relative_intensity": null, "raman_active": true, "kinetic_energy": "O 98%"}, {"frequency_cm-1": 579, "symmetry": "Au", "relative_intensity": 1, "raman_active": false, "kinetic_energy": "O 98%"}, {"frequency_cm-1": 584, "symmetry": "Ag", "relative_intensity": null, "raman_active": true, "kinetic_energy": "O 99%"}, {"frequency_cm-1": 598, "symmetry": "Au", "relative_intensity": 18, "raman_active": false, "kinetic_energy": "O 97%"}, {"frequency_cm-1": 603, "symmetry": "Ag", "relative_intensity": null, "raman_active": true, "kinetic_energy": "O 98%"}, {"frequency_cm-1": 621, "symmetry": "Au", "relative_intensity": 7, "raman_active": false, "kinetic_energy": "O 98%"}, {"frequency_cm-1": 636, "symmetry": "Ag", "relative_intensity": null, "raman_active": true, "kinetic_energy": "O 100%"}, {"frequency_cm-1": 653, "symmetry": "Au", "relative_intensity": 1, "raman_active": false, "kinetic_energy": "O 99%"}, {"frequency_cm-1": 653, "symmetry": "Ag", "relative_intensity": null, "raman_active": true, "kinetic_energy": "O 98%"}, {"frequency_cm-1": 665, "symmetry": "Au", "relative_intensity": 0, "raman_active": false, "kinetic_energy": "O 99%"}, {"frequency_cm-1": 672, "symmetry": "Ag", "relative_intensity": null, "raman_active": true, "kinetic_energy": "O 99%"}, {"frequency_cm-1": 699, "symmetry": "Ag", "relative_intensity": null, "raman_active": true, "kinetic_energy": "O 96%"}, {"frequency_cm-1": 704, "symmetry": "Ag", "relative_intensity": null, "raman_active": true, "kinetic_energy": "O 97%"}, {"frequency_cm-1": 727, "symmetry": "Ag", "relative_intensity": null, "raman_active": true, "kinetic_energy": "O 98%"}, {"frequency_cm-1": 728, "symmetry": "Au", "relative_intensity": 22, "raman_active": false, "kinetic_energy": "O 98%"}, {"frequency_cm-1": 732, "symmetry": "Au", "relative_intensity": 8, "raman_active": false, "kinetic_energy": "O 98%"}, {"frequency_cm-1": 741, "symmetry": "Ag", "relative_intensity": null, "raman_active": true, "kinetic_energy": "O 98%"}, {"frequency_cm-1": 742, "symmetry": "Au", "relative_intensity": 3, "raman_active": false, "kinetic_energy": "O 97%"}, {"frequency_cm-1": 762, "symmetry": "Au", "relative_intensity": 0, "raman_active": false, "kinetic_energy": "O 98%"}, {"frequency_cm-1": 766, "symmetry": "Au", "relative_intensity": 0, "raman_active": false, "kinetic_energy": "O 97%"}, {"frequency_cm-1": 772, "symmetry": "Ag", "relative_intensity": null, "raman_active": true, "kinetic_energy": "O 98%"}, {"frequency_cm-1": 787, "symmetry": "Au", "relative_intensity": 0, "raman_active": false, "kinetic_energy": "O 97%"}, {"frequency_cm-1": 794, "symmetry": "Ag", "relative_intensity": null, "raman_active": true, "kinetic_energy": "O 97%"}]}, "ground_state": {"method": "r²SCAN", "program": "dft", "energy_above_hull_meV_per_atom": 16, "magnetic_order": "none"}, "notes_on_the_results": {"notes": ["The Born charges, as means over directions and each element's atoms, are 5.19 for Hf, 5.12 for Ti and −2.59 for O."]}, "run_times": {"this_property": ["r²SCAN DFPT Γ-point phonons, permittivity and Born charges with their ground state (48 atoms, 3×3×3 k-mesh, 3×3×3 k-mesh for the density and further k-points of its own for the field's response): 8.4 min on 16 vCPUs (Intel Xeon)."]}}